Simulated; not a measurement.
{"property": "hyperfine couplings of a paramagnetic defect, as ESR and ENDOR would see them", "host": "α-Al₂O₃", "formula": "Al2O3", "defect": "N on a site of O next to Y on a site of Al", "symbol": "N_O–Y_Al", "charge": 0, "spin_S": "1/2", "method": "Every coupling is calculated by DFT, and not measured, in the plane-wave PAW program VASP 6.6.1 (a patched build), with the tensors as in Szász, Hornos, Marsman and Gali (Phys. Rev. B 88, 075202). Each is under its method's name: the screened hybrid HSE06; DD-PBE0, an unscreened hybrid with a share of 1/ε∞ = 0.322 of exact exchange (with ε∞ from r²SCAN in our DFT code); the meta-GGA r²SCAN; or the GGA PBEsol. With less exact exchange a trapped carrier tends to spread further. The cell has 190 sites, on r²SCAN's lattice from our DFT code, with the Γ point alone, a cutoff of 400 eV and the PAW files Al_GW, N, O and Y_sv. The starting structure and the spin came from an earlier search over sites, shapes and spins, in r²SCAN and HSE06 in our DFT code. HSE06 relaxed it at that spin, aiming at forces under 0.05 eV/Å. Each method was then made self-consistent at that one structure and spin, from HSE06's orbitals. The contact term includes VASP's perturbative term for the core's polarisation at N and O, which VASP finds with a GGA's potential in every method. It leaves out the frozen core's polarisation at Al and Y. The calculation is scalar-relativistic, with no spin–orbit coupling, and so has no g shift and no orbital term. It has no vibrations either. Nuclear spins, moments and abundances are from EasySpin's table, after Stone (IAEA INDC(NDS)-0658 and 0650).", "lab_check": "For nuclei other than transition-metal guests' own, the method passed its check against 73 measured couplings of 45 centres: HSE06's median error in a coupling's size was 7%, with 65 within 30%. DD-PBE0's was 7%, r²SCAN's 10% and PBEsol's 19%. HSE06's median error in 16 measured quadrupole couplings' sizes was 8%, and 58 of 71 centres had the point group of their source's model. Signs weren't checked, and many of the measured values were read from abstracts or from others' tables. Another 8 measured centres have no finished calculation.", "known_error": "In tests in HSE06 on a few centres, the largest coupling of the atom with the most spin changed by up to 7% in a cell twice as large (5 centres, in SiC, AlN, Si₃N₄ and HfO₂), by up to 3% with a higher cutoff and finer grids (9 centres), and by under 1% when relaxed further (10). In the first two of those tests, weaker couplings changed by up to 11% and 6%. All of those were at the Γ point. For five more centres in smaller cells of InGaZnO₄, In₂O₃ and ZnO, three of them at a mean-value point, the higher cutoff and finer grids changed none by over 4%. In narrower gaps the spin reaches further, and the errors are larger: for Se⁺ in Si, in PBEsol, 512 sites on a mesh changed the nearest Si's coupling by about 20%, and a weaker one by over a factor of two. Each PAW file was tested on a few small radicals or free ions, against all-electron X2C in PySCF in the same functional, with the coupling's operator by our own code. Each isotope below has VASP's error in a for the worst test with s-like spin, and for the worst with pure p or d spin, whose a comes from polarisation alone, where there was such a test. Those errors are percentages of the all-electron HSE06 value, and a positive one lies on the side away from zero. With p or d spin, much of r²SCAN's and PBEsol's difference from HSE06 in a is this error in the core's treatment, so b and the atoms' spins compare the functionals more fairly. The field gradients weren't tested in that way. Quadrupole couplings of B, Zn, Ga, Ge and In may be somewhat off. Searching 61 defects again, with three times the random moves, found a lower state at 7 of their 183 stable charges (4%).", "definitions": "Couplings are for H = S·A·I, with the state's whole spin S, and include the sign of the isotope's magnetic moment. The isotropic part a is the contact term. The axial part b is half of the dipolar principal value of largest size, so an axial tensor has a + 2b along its axis and a − b across it. At g = 2, 28.0 MHz splits a line by 1 mT. Vzz is the electric field gradient's principal value of largest size, and η is |Vxx − Vyy|/|Vzz|. In the methods other than HSE06, b and Vzz are from the principal values whose axes lie nearest to HSE06's. An atom's spin is the net spin, in electrons, of all the space that is nearer to it than to any other atom, so a vacancy's is shared among its neighbours. The parts by angular momentum are those within its PAW sphere, which misses much of a diffuse orbital and can take in some of a neighbour's. Places are in Å from the defect's middle. They and the axes are in the Cartesian frame of the primitive cell below. A small v is a vacancy.", "notes": ["The quadrupole coupling of Al may be somewhat too small, through its PAW file."], "structure_in_HSE06": {"in_words": "One N lies on a 4-fold site of O, with 3 Al at 1.88 to 1.99 Å and 1 Y at 2.31 Å. One Y lies on a 6-fold site of Al, with 5 O at 2.06 to 2.28 Å and 1 N at 2.31 Å. Those two atoms are 2.31 Å apart.", "atoms_as_element_x_y_z_spin": ["N -0.38 -0.69 0.85 0.84", "Y 0.38 0.69 -0.85 0.03", "Al -2.10 -0.69 1.62 0.00", "Al 0.37 -2.17 -0.12 0.00", "Al 0.32 0.73 2.06 0.00", "O 1.43 2.35 -1.46 0.01", "O 1.23 -1.08 -1.49 0.00", "O -1.61 0.80 -1.45 0.01", "O 1.90 0.78 0.81 0.00", "O -0.47 2.01 0.81 0.01"]}, "spin_on_all_atoms_by_element": {"HSE06": {"Al": 0.0, "N": 0.84, "O": 0.13, "Y": 0.03}, "DD-PBE0": {"Al": 0.0, "N": 0.85, "O": 0.12, "Y": 0.03}, "r²SCAN": {"Al": 0.0, "N": 0.82, "O": 0.15, "Y": 0.03}, "PBEsol": {"Al": 0.01, "N": 0.76, "O": 0.2, "Y": 0.03}}, "isotopes": {"¹⁴N": {"I": "1", "γ/2π_MHz/T": 3.078, "Q_barn": 0.02044, "natural_abundance_percent": 99.632, "tests_on_radicals": {"with s-like spin": {"all_electron_a_in_HSE06_MHz": 127, "VASP's_error_percent": {"HSE06": 2, "r²SCAN": 13, "PBEsol": 5}}, "with pure p spin": {"all_electron_a_in_HSE06_MHz": 26.2, "VASP's_error_percent": {"HSE06": 6, "r²SCAN": 67, "PBEsol": 22}}, "VASP's_error_in_b_in_HSE06_percent": 3}}, "⁸⁹Y": {"I": "1/2", "γ/2π_MHz/T": -2.095, "natural_abundance_percent": 100.0, "tests_on_radicals": {"with pure d spin": "none", "with s-like spin": {"all_electron_a_in_HSE06_MHz": -782, "VASP's_error_percent": {"HSE06": 3, "r²SCAN": 4, "PBEsol": 3}}, "VASP's_error_in_b_in_HSE06_percent": 8}}, "²⁷Al": {"I": "5/2", "γ/2π_MHz/T": 11.103, "Q_barn": 0.1466, "natural_abundance_percent": 100.0, "tests_on_radicals": {"with s-like spin": {"all_electron_a_in_HSE06_MHz": 640, "VASP's_error_percent": {"HSE06": -1, "r²SCAN": -5, "PBEsol": 0}}, "with pure p spin": {"all_electron_a_in_HSE06_MHz": -118, "VASP's_error_percent": {"HSE06": 4, "r²SCAN": 11, "PBEsol": -4}}, "VASP's_error_in_b_in_HSE06_percent": 0}}, "¹⁷O": {"I": "5/2", "γ/2π_MHz/T": -5.774, "Q_barn": -0.0256, "natural_abundance_percent": 0.038, "tests_on_radicals": {"with s-like spin": {"all_electron_a_in_HSE06_MHz": -275, "VASP's_error_percent": {"HSE06": 3, "r²SCAN": 15, "PBEsol": 6}}, "with pure p spin": {"all_electron_a_in_HSE06_MHz": -58.8, "VASP's_error_percent": {"HSE06": 5, "r²SCAN": 69, "PBEsol": 19}}, "VASP's_error_in_b_in_HSE06_percent": 2}}}, "about_the_shells": "No symmetry was imposed on the runs. The approximate point group has those of the crystal's operations that keep the nearby atoms within 0.07 Å (0.2 Å in a flexible network, if its bonds match), and the main spins and their couplings within 15%, in HSE06 or on a mesh if one was run. Spins and tensors are averaged over it, since the supercell and its k-point often have less symmetry than the defect. Where they split like nuclei by more than that, the group found is too low. A shell is the nuclei of one element that lie about as far from the defect's middle and whose principal values match within about 5% of the largest, by symmetry or by chance. Its values are their mean, and its place, neighbours and axis are those of one of them. Only the defect's own atoms, those with the most spin and the most strongly coupled are given, and none that lies nearly as close to the defect's image in the next cell. The values are for one frozen structure, whose spin can be gathered on fewer atoms than ESR finds. A real centre that hops or tunnels between like distortions shows their average, and one on another of the host's sites may differ.", "approximate_point_group": "C1", "shells": [{"nucleus": "¹⁴N", "count": 1, "role": "the defect's own and the one with the most spin in HSE06", "place_Å": "-0.38 -0.69 0.85", "neighbours": "3 Al at 1.88 to 1.99 Å and 1 Y at 2.31 Å", "spin_on_each_atom": {"HSE06": 0.839, "DD-PBE0": 0.852, "r²SCAN": 0.823, "PBEsol": 0.762}, "spin_in_its_sphere_in_HSE06": {"s": 0.018, "p": 0.533}, "isotropic_a_MHz": {"HSE06": 21.5, "DD-PBE0": 22.7, "r²SCAN": 45.6, "PBEsol": 17.7}, "core's_part_of_a_in_HSE06_MHz": -38.0, "axial_b_MHz": {"HSE06": 38.7, "DD-PBE0": 39.0, "r²SCAN": 38.6, "PBEsol": 35.0}, "principal_values_in_HSE06_MHz": [98.8, -17.3, -17.1], "axis_of_b_in_HSE06": "0.34 -0.50 0.79", "quadrupole_coupling_eQVzz/h_MHz": {"HSE06": 6.09, "DD-PBE0": 6.16, "r²SCAN": 5.98, "PBEsol": 5.52}, "η_in_HSE06": 0.17}, {"nucleus": "⁸⁹Y", "count": 1, "role": "the defect's own", "place_Å": "0.38 0.69 -0.85", "from_the_nearest_atom_with_the_most_spin_Å": 2.31, "neighbours": "5 O at 2.06 to 2.28 Å and 1 N at 2.31 Å", "spin_on_each_atom": {"HSE06": 0.027, "DD-PBE0": 0.027, "r²SCAN": 0.026, "PBEsol": 0.027}, "spin_in_its_sphere_in_HSE06": {"s": 0.005, "p": 0.034, "d": 0.02, "f": 0.008}, "isotropic_a_MHz": {"HSE06": -30.5, "DD-PBE0": -31.4, "r²SCAN": -29.9, "PBEsol": -25.3}, "axial_b_MHz": {"HSE06": -7.08, "DD-PBE0": -6.99, "r²SCAN": -7.59, "PBEsol": -7.71}, "principal_values_in_HSE06_MHz": [-44.6, -23.5, -23.3], "axis_of_b_in_HSE06": "0.45 0.68 -0.58"}, {"nucleus": "²⁷Al", "count": 1, "place_Å": "-2.10 -0.69 1.62", "from_the_nearest_atom_with_the_most_spin_Å": 1.88, "neighbours": "5 O at 1.86 to 2.00 Å and 1 N at 1.88 Å", "spin_on_each_atom": {"HSE06": 0.0, "DD-PBE0": -0.001, "r²SCAN": -0.002, "PBEsol": 0.0}, "spin_in_its_sphere_in_HSE06": {"s": -0.003, "p": -0.005, "d": 0.001}, "isotropic_a_MHz": {"HSE06": -29.6, "DD-PBE0": -30.6, "r²SCAN": -31.0, "PBEsol": -27.1}, "axial_b_MHz": {"HSE06": 0.7, "DD-PBE0": 0.65, "r²SCAN": 0.49, "PBEsol": 0.73}, "principal_values_in_HSE06_MHz": [-30.5, -30.0, -28.2], "axis_of_b_in_HSE06": "0.89 0.08 -0.45", "quadrupole_coupling_eQVzz/h_MHz": {"HSE06": -7.59, "DD-PBE0": -7.63, "r²SCAN": -7.5, "PBEsol": -7.56}, "η_in_HSE06": 0.27}, {"nucleus": "²⁷Al", "count": 1, "place_Å": "0.37 -2.17 -0.12", "from_the_nearest_atom_with_the_most_spin_Å": 1.92, "neighbours": "5 O at 1.83 to 1.99 Å and 1 N at 1.92 Å", "spin_on_each_atom": {"HSE06": 0.001, "DD-PBE0": 0.001, "r²SCAN": -0.001, "PBEsol": 0.002}, "spin_in_its_sphere_in_HSE06": {"s": -0.003, "p": -0.003, "d": 0.002}, "isotropic_a_MHz": {"HSE06": -25.9, "DD-PBE0": -26.6, "r²SCAN": -27.9, "PBEsol": -23.8}, "axial_b_MHz": {"HSE06": 1.36, "DD-PBE0": 1.37, "r²SCAN": 1.14, "PBEsol": 1.21}, "principal_values_in_HSE06_MHz": [-27.3, -27.2, -23.2], "axis_of_b_in_HSE06": "-0.29 0.48 0.83", "quadrupole_coupling_eQVzz/h_MHz": {"HSE06": 4.29, "DD-PBE0": 4.33, "r²SCAN": 4.21, "PBEsol": 4.24}, "η_in_HSE06": 0.97}, {"nucleus": "¹⁷O", "count": 1, "place_Å": "1.26 -0.67 2.90", "from_the_nearest_atom_with_the_most_spin_Å": 2.63, "neighbours": "4 Al at 1.86 to 1.98 Å", "spin_on_each_atom": {"HSE06": 0.031, "DD-PBE0": 0.029, "r²SCAN": 0.034, "PBEsol": 0.04}, "spin_in_its_sphere_in_HSE06": {"s": 0.002, "p": 0.025}, "isotropic_a_MHz": {"HSE06": -13.1, "DD-PBE0": -13.7, "r²SCAN": -14.4, "PBEsol": -10.1}, "core's_part_of_a_in_HSE06_MHz": 4.1, "axial_b_MHz": {"HSE06": -5.48, "DD-PBE0": -5.21, "r²SCAN": -6.03, "PBEsol": -6.73}, "principal_values_in_HSE06_MHz": [-24.0, -7.62, -7.59], "axis_of_b_in_HSE06": "0.62 0.11 0.78", "quadrupole_coupling_eQVzz/h_MHz": {"HSE06": 2.28, "DD-PBE0": 2.29, "r²SCAN": 2.17, "PBEsol": 2.12}, "η_in_HSE06": 0.45}, {"nucleus": "¹⁷O", "count": 1, "place_Å": "-1.33 -1.95 2.94", "from_the_nearest_atom_with_the_most_spin_Å": 2.62, "neighbours": "4 Al at 1.86 to 1.97 Å", "spin_on_each_atom": {"HSE06": 0.031, "DD-PBE0": 0.029, "r²SCAN": 0.037, "PBEsol": 0.047}, "spin_in_its_sphere_in_HSE06": {"s": 0.001, "p": 0.027}, "isotropic_a_MHz": {"HSE06": -9.32, "DD-PBE0": -9.79, "r²SCAN": -11.0, "PBEsol": -7.21}, "core's_part_of_a_in_HSE06_MHz": 4.46, "axial_b_MHz": {"HSE06": -5.81, "DD-PBE0": -5.44, "r²SCAN": -6.74, "PBEsol": -7.93}, "principal_values_in_HSE06_MHz": [-20.9, -3.51, -3.49], "axis_of_b_in_HSE06": "-0.47 -0.45 0.76", "quadrupole_coupling_eQVzz/h_MHz": {"HSE06": 2.4, "DD-PBE0": 2.45, "r²SCAN": 2.21, "PBEsol": 1.99}, "η_in_HSE06": 0.51}, {"nucleus": "²⁷Al", "count": 1, "place_Å": "0.32 0.73 2.06", "from_the_nearest_atom_with_the_most_spin_Å": 1.99, "neighbours": "5 O at 1.86 to 2.01 Å and 1 N at 1.99 Å", "spin_on_each_atom": {"HSE06": 0.0, "DD-PBE0": 0.0, "r²SCAN": -0.001, "PBEsol": 0.001}, "spin_in_its_sphere_in_HSE06": {"s": -0.002, "p": -0.002, "d": 0.001}, "isotropic_a_MHz": {"HSE06": -14.5, "DD-PBE0": -15.0, "r²SCAN": -15.5, "PBEsol": -13.1}, "axial_b_MHz": {"HSE06": 1.64, "DD-PBE0": 1.65, "r²SCAN": 1.42, "PBEsol": 1.48}, "principal_values_in_HSE06_MHz": [-16.2, -16.1, -11.2], "axis_of_b_in_HSE06": "0.35 0.82 0.44", "quadrupole_coupling_eQVzz/h_MHz": {"HSE06": -4.75, "DD-PBE0": -4.75, "r²SCAN": -4.72, "PBEsol": -4.89}, "η_in_HSE06": 0.48}, {"nucleus": "¹⁷O", "count": 1, "place_Å": "1.43 2.35 -1.47", "from_the_nearest_atom_with_the_most_spin_Å": 4.22, "neighbours": "3 Al at 1.81 to 1.96 Å and 1 Y at 2.06 Å", "spin_on_each_atom": {"HSE06": 0.013, "DD-PBE0": 0.011, "r²SCAN": 0.017, "PBEsol": 0.024}, "spin_in_its_sphere_in_HSE06": {"s": 0.001, "p": 0.012}, "isotropic_a_MHz": {"HSE06": -4.08, "DD-PBE0": -4.18, "r²SCAN": -4.83, "PBEsol": -3.48}, "core's_part_of_a_in_HSE06_MHz": 1.97, "axial_b_MHz": {"HSE06": -2.47, "DD-PBE0": -2.19, "r²SCAN": -3.21, "PBEsol": -4.26}, "principal_values_in_HSE06_MHz": [-9.02, -1.66, -1.58], "axis_of_b_in_HSE06": "0.51 0.86 -0.03", "quadrupole_coupling_eQVzz/h_MHz": {"HSE06": 3.03, "DD-PBE0": 3.09, "r²SCAN": 2.94, "PBEsol": 2.71}, "η_in_HSE06": 0.76}], "agreement_between_methods": {"about": "Each is against HSE06. The overlap is 1 − Σ|s − s′|/Σ(|s| + |s′|) over all atoms, and is 1 where their spins are the same. The counts and the mean are over the shells above that have a principal value of 5 MHz or more in HSE06, and the mean is of the changes' sizes, in the principal value whose axis lies nearest to that of HSE06's largest.", "DD-PBE0": {"overlap_of_the_atoms'_spins": 0.99, "shells_with_the_same_sign_of_a": "8 of 8", "same_strongest_shell": true, "mean_change_in_the_largest_principal_value_percent": 2}, "r²SCAN": {"overlap_of_the_atoms'_spins": 0.98, "shells_with_the_same_sign_of_a": "8 of 8", "same_strongest_shell": true, "mean_change_in_the_largest_principal_value_percent": 11}, "PBEsol": {"overlap_of_the_atoms'_spins": 0.92, "shells_with_the_same_sign_of_a": "8 of 8", "same_strongest_shell": true, "mean_change_in_the_largest_principal_value_percent": 12}}, "host_crystal": {"space_group": "R-3c", "primitive_cell_Å": ["-4.7596 0.0000 0.0000", "2.3798 -4.1219 0.0000", "-2.3798 1.3740 4.3321"], "supercell_matrix": [[-2, -3, -1], [0, 2, -1], [3, 0, -1]], "nearest_image_Å": 12.7}, "run_times": ["a rough start in PBEsol or PBEsol+U, an HSE06 relaxation, and the couplings in HSE06 and then in the three other methods, in VASP (190 atoms): 3,215 s on 16 vCPUs (Intel Xeon)."]}